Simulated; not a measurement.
{"formula": "Ti5TaO12", "space_group": "C2/m", "property": "effective masses", "method": {"name": "HSE06 without spin–orbit coupling or phonons, as the bare bands' conductivity masses, averaged over each edge's carriers at 300 K", "program": "dft"}, "notes": ["The calculated cell is nearly 3 copies of a smaller one. That folds the bands, so the next band can be the same one, brought from another wavevector.", "Holes at 300 K, from the DFT code's levels in HSE06, without spin–orbit coupling, which isn't set up here for magnets. The sums are on a k-mesh of 3,200 points, which is filled where there are carriers. HSE06's levels were found at 522 distinct points, and give a gap of 0.70 eV.", "Spin–orbit coupling on its heavy atoms can change the masses markedly.", "HSE06 can hold up moments and open a false gap in a compound that is really a metal, as many with one d electron or a mixed valence are.", "The remaining notes are on the crystal's structure and ground state.", "The ground state's two gaps alone don't show whether spin–orbit coupling has inverted the bands.", "r²SCAN+U can choose the wrong magnetic order, or give one to a crystal that really has none.", "A U can give moments to a compound with one d electron that really has none, as it does the metal SrVO₃, and VO₂, whose ions really pair."], "caution": "Some of these results are doubtful; see the notes after them.", "structure": {"cell": {"a": 8.862, "b": 6.589, "c": 7.2, "beta": 113.13}, "sites": [["Ti", "2a", 0, 0, 0], ["Ti", "4i", 0.3377, 0, 0.328], ["Ti", "4i", 0.3433, 0, 0.8424], ["Ta", "2c", 0, 0, 0.5], ["O", "4g", 0, 0.2956, 0], ["O", "4i", 0.1024, 0, 0.2969], ["O", "4i", 0.2327, 0, 0.0382], ["O", "4i", 0.4357, 0, 0.6301], ["O", "8j", 0.1645, 0.1989, 0.6646]], "relaxed_in": "r²SCAN+U (U = 1.4 eV on Ti)", "starting_structure": "a guess, made by putting other elements into another crystal's structure, and relaxing or resizing it with learned potentials"}, "values": {"electron_mass_mₑ": 1.1, "electron_mass_in_the_lightest_direction_mₑ": 0.95, "electron_mass_in_the_heaviest_direction_mₑ": 1.4, "electron_density_of_states_mass_mₑ": 1.4, "effective_density_of_conduction_states_at_300_K_per_cm3": 4.3e+19, "hole_mass_mₑ": 1.6, "hole_mass_in_the_lightest_direction_mₑ": 0.89, "hole_mass_in_the_heaviest_direction_mₑ": 24, "hole_density_of_states_mass_mₑ": 3.2, "effective_density_of_valence_states_at_300_K_per_cm3": 1.4e+20}, "ground_state": {"method": "r²SCAN+U", "program": "dft", "energy_above_hull_meV_per_atom": 10, "magnetic_order": "ferromagnetic", "kind_of_order_is_decided_in_this_method": false}, "notes_on_the_results": {"notes": ["Electrons at 300 K, from the DFT code's levels in HSE06, without spin–orbit coupling, which isn't set up here for magnets. The sums are on a k-mesh of 4,608 points, which is filled where there are carriers. HSE06's levels were found at 844 distinct points, and give a gap of 0.70 eV.", "Over all their valleys, the conductivity mass is 0.95 mₑ at 10° from a, 0.96 at 10° from the normal to the ab plane and 1.39 along b, with a harmonic mean of 1.06. The density-of-states mass is 1.43 mₑ, and so the complexity factor is 1.6, which is that mass over the conductivity mass's harmonic mean in all three directions, both unrounded, to the power 3/2. Among the calculated states within 0.1 eV of the edge and the valleys within 0.2 eV, the next band of its spin lies at least 0.17 eV higher at the same wavevector.", "HSE06 can misplace one valley against another by 0.1 eV. The assured values, the least that are left with any one moved that far, though none beyond 0.2 eV is moved towards the edge, are 1.04 mₑ for the density-of-states mass and 1.0 for the complexity factor. With such a move either way, of the farther valleys too, or with none, the conductivity mass is estimated at 0.67 to 0.95 mₑ in whichever direction is then lightest, and 1.39 to 4.58 in the heaviest.", "The electrons' edge is of the majority spin. The density-of-states mass is that of one band with both spins which would hold as many carriers. The masses are averaged over any magnetic domains, with the moments held in their order, which a real crystal may have lost at 300 K.", "Over all their valleys, the conductivity mass is 0.89 mₑ along b, 1.34 at 24° from the normal to the bc plane and 24.5 at 24° from c, with a harmonic mean of 1.57. The density-of-states mass is 3.20 mₑ, and so the complexity factor is 2.9, which is that mass over the conductivity mass's harmonic mean in all three directions, both unrounded, to the power 3/2. Among the calculated states within 0.1 eV of the edge, the next band of its spin lies at least 3.13 eV lower at the same wavevector.", "The holes' edge is of the majority spin. The density-of-states mass is that of one band with both spins which would hold as many carriers. The masses are averaged over any magnetic domains, with the moments held in their order, which a real crystal may have lost at 300 K.", "The remaining notes are on the crystal's structure and ground state.", "The magnetic order is undecided, since the lowest states are too close to rank with confidence.", "The gap depends on the order: in r²SCAN+U and on the same k-points, another state, with opposed spins and no net moment, has a gap that is 0.12 eV wider."], "on_the_method": {"known_error": "We have no test on magnets or on so narrow a gap, and in our tests on 15 crystals without moments and with gaps over 1 eV, HSE06's electron masses were typically 10% from the measured ones, while holes' are less sure."}}, "run_times": {"this_property": ["HSE06 single point with band energies, 86 runs (18 atoms, 45 k-points, spin-polarised): from 2.1 min (bands at 5 k-points) to 17 min (bands at 18 k-points) on 16 vCPUs, summing to 10 h.", "PBEsol+U single point (18 atoms, 16 k-points, spin-polarised): 6 s on 4 vCPUs (AMD EPYC).", "HSE06 single point (18 atoms, 45 k-points, spin-polarised): 3.1 min on 16 vCPUs (Intel Xeon).", "Together these used 167 vCPU-hours."]}}